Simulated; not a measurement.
{"formula": "K2B4O5(OH)4·H2O", "space_group": "P-1", "property": "electric field gradients and quadrupole couplings", "method": {"name": "r²SCAN", "program": "dft", "known_error": "In our tests on 74 crystals, 83 quadrupole couplings of various elements lay typically 10% from the measured ones, and within 25% four times in five, though small ones can be far off."}, "notes": ["The gradients are for atoms at rest. Vzz is the tensor's principal value of largest size. A coupling is the size of eQVzz/h, for the isotope's tabulated quadrupole moment Q (Stone, IAEA, INDC(NDS)-0833, 2021). A site's number counts its element's sites in the structure's order.", "Our tests had no ²H. Where water or a CH₃, NH₃ or NH₄ group turns, a measured coupling is an average, and can be far smaller.", "The remaining notes are on the crystal's structure and ground state.", "The gap in r²SCAN is typically 20 to 30% too narrow, by our tests."], "caution": "Some of these results are doubtful; see the notes after them.", "values": {"sites": {"K1": {"Vzz_1e21_V_per_m2": 1.26, "asymmetry": 0.95, "isotope": "39K", "quadrupole_coupling_size_MHz": 1.84, "highest_NQR_line_MHz": 1.05}, "K2": {"Vzz_1e21_V_per_m2": -1.26, "asymmetry": 0.97, "isotope": "39K", "quadrupole_coupling_size_MHz": 1.84, "highest_NQR_line_MHz": 1.05}, "H1": {"Vzz_1e21_V_per_m2": 3.79, "asymmetry": 0.07, "isotope": "2H", "quadrupole_coupling_size_MHz": 0.262, "highest_NQR_line_MHz": 0.201}, "H2": {"Vzz_1e21_V_per_m2": 3.16, "asymmetry": 0.08, "isotope": "2H", "quadrupole_coupling_size_MHz": 0.219, "highest_NQR_line_MHz": 0.169}, "H3": {"Vzz_1e21_V_per_m2": 3.43, "asymmetry": 0.11, "isotope": "2H", "quadrupole_coupling_size_MHz": 0.237, "highest_NQR_line_MHz": 0.184}, "H4": {"Vzz_1e21_V_per_m2": 3.36, "asymmetry": 0.14, "isotope": "2H", "quadrupole_coupling_size_MHz": 0.232, "highest_NQR_line_MHz": 0.182}, "H5": {"Vzz_1e21_V_per_m2": 2.9, "asymmetry": 0.11, "isotope": "2H", "quadrupole_coupling_size_MHz": 0.201, "highest_NQR_line_MHz": 0.156}, "H6": {"Vzz_1e21_V_per_m2": 3.76, "asymmetry": 0.1, "isotope": "2H", "quadrupole_coupling_size_MHz": 0.26, "highest_NQR_line_MHz": 0.202}, "B1": {"Vzz_1e21_V_per_m2": 2.51, "asymmetry": 0.1, "Vzz_axis": "at 89° to its shortest bond (to O)", "isotope": "11B", "quadrupole_coupling_size_MHz": 2.46, "highest_NQR_line_MHz": 1.23}, "B2": {"Vzz_1e21_V_per_m2": -0.56, "asymmetry": 0.29, "Vzz_axis": "towards a neighbouring O", "isotope": "11B", "quadrupole_coupling_size_MHz": 0.549, "highest_NQR_line_MHz": 0.279}, "B3": {"Vzz_1e21_V_per_m2": 2.54, "asymmetry": 0.12, "Vzz_axis": "at 90° to its shortest bond (to O)", "isotope": "11B", "quadrupole_coupling_size_MHz": 2.49, "highest_NQR_line_MHz": 1.25}, "B4": {"Vzz_1e21_V_per_m2": -0.51, "asymmetry": 0.29, "Vzz_axis": "at 29° to its shortest bond (to O)", "isotope": "11B", "quadrupole_coupling_size_MHz": 0.504, "highest_NQR_line_MHz": 0.255}, "O1": {"Vzz_1e21_V_per_m2": 11.1, "asymmetry": 0.43, "isotope": "17O", "quadrupole_coupling_size_MHz": 6.89, "highest_NQR_line_MHz": 2.0}, "O2": {"Vzz_1e21_V_per_m2": 7.91, "asymmetry": 0.06, "isotope": "17O", "quadrupole_coupling_size_MHz": 4.89, "highest_NQR_line_MHz": 1.47}, "O3": {"Vzz_1e21_V_per_m2": 7.95, "asymmetry": 0.25, "isotope": "17O", "quadrupole_coupling_size_MHz": 4.92, "highest_NQR_line_MHz": 1.46}, "O4": {"Vzz_1e21_V_per_m2": 11.6, "asymmetry": 0.91, "isotope": "17O", "quadrupole_coupling_size_MHz": 7.18, "highest_NQR_line_MHz": 1.93}, "O5": {"Vzz_1e21_V_per_m2": 10.2, "asymmetry": 0.46, "isotope": "17O", "quadrupole_coupling_size_MHz": 6.3, "highest_NQR_line_MHz": 1.82}, "O6": {"Vzz_1e21_V_per_m2": 7.65, "asymmetry": 0.14, "isotope": "17O", "quadrupole_coupling_size_MHz": 4.74, "highest_NQR_line_MHz": 1.42}, "O7": {"Vzz_1e21_V_per_m2": -11.4, "asymmetry": 0.95, "isotope": "17O", "quadrupole_coupling_size_MHz": 7.08, "highest_NQR_line_MHz": 1.89}, "O8": {"Vzz_1e21_V_per_m2": 7.89, "asymmetry": 0.25, "isotope": "17O", "quadrupole_coupling_size_MHz": 4.88, "highest_NQR_line_MHz": 1.45}, "O9": {"Vzz_1e21_V_per_m2": -7.2, "asymmetry": 0.99, "isotope": "17O", "quadrupole_coupling_size_MHz": 4.46, "highest_NQR_line_MHz": 1.18}, "O10": {"Vzz_1e21_V_per_m2": -12.1, "asymmetry": 0.94, "isotope": "17O", "quadrupole_coupling_size_MHz": 7.48, "highest_NQR_line_MHz": 2.0}}}, "structure": {"cell": {"a": 7.136, "b": 7.817, "c": 8.953, "alpha": 68.42, "beta": 87.21, "gamma": 74.49}, "sites": [["K", "2i", 0.0917, 0.121, 0.2008], ["K", "2i", 0.2057, 0.5947, 0.1981], ["H", "2i", 0.0989, 0.7661, 0.505], ["H", "2i", 0.3508, 0.6598, 0.834], ["H", "2i", 0.3675, 0.9197, 0.0624], ["H", "2i", 0.3663, 0.6428, 0.5208], ["H", "2i", 0.5071, 0.8918, 0.7605], ["H", "2i", 0.4412, 0.2218, 0.3579], ["B", "2i", 0.1529, 0.2332, 0.5693], ["B", "2i", 0.2617, 0.1153, 0.8528], ["B", "2i", 0.292, 0.4334, 0.8255], ["B", "2i", 0.4625, 0.2655, 0.6496], ["O", "2i", 0.0202, 0.2624, 0.4483], ["O", "2i", 0.1171, 0.1437, 0.7257], ["O", "2i", 0.2049, 0.2902, 0.8969], ["O", "2i", 0.256, 0.9469, 0.9896], ["O", "2i", 0.2591, 0.5818, 0.8807], ["O", "2i", 0.3137, 0.2974, 0.523], ["O", "2i", 0.3474, 0.7519, 0.4182], ["O", "2i", 0.4125, 0.4344, 0.7008], ["O", "2i", 0.4577, 0.0978, 0.7891], ["O", "2i", 0.4551, 0.2372, 0.2453]], "relaxed_in": "r²SCAN", "starting_structure": "a measured one from the Crystallography Open Database"}, "ground_state": {"method": "r²SCAN", "program": "dft", "energy_above_hull_meV_per_atom": 0, "magnetic_order": "none"}, "notes_on_the_results": {"notes": ["By Löwdin's projections, B1's p orbital along the axis of Vzz holds 0.54 electrons, and the two across it 0.61 each on average; B2's p orbital along the axis of Vzz holds 0.59 electrons, and the two across it 0.58 each on average; B3's p orbital along the axis of Vzz holds 0.54 electrons, and the two across it 0.61 each on average. These counts move charge from anions to cations, so they compare only between sites with like neighbours, and to about 0.03 electron. In our tests an imbalance of under 0.2 electron followed the gradient poorly.", "Where the asymmetry is near 1, Vzz's sign and axis say little."]}, "run_times": {"this_property": ["r²SCAN single point with electric field gradients (44 atoms, 96 k-points): 16 s on 16 vCPUs (AMD EPYC).", "r²SCAN single point (44 atoms, 96 k-points): 30 s on 16 vCPUs (AMD EPYC).", "Together these used 12 vCPU-minutes."]}}